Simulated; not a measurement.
{"formula": "HfSi2", "space_group": "Fddd", "property": "Bader charges", "method": {"name": "r²SCAN, with Bader's analysis of the density", "program": "our DFT code", "known_error": "In our tests on over 100 crystals, our DFT code's and VASP's mean charges of an element differed by 0.01 e in the median, and by about 0.3 e at most, in perchlorates, where our DFT code's match a calculation with all the electrons."}, "notes": ["A Bader charge is not an oxidation state: in a salt it's usually smaller, and in an alloy it also counts how the atoms share the space.", "Our own script averages the atoms' charges, and gives any maximum of the density on a bond between two like atoms of a non-metal or metalloid to those atoms.", "Electrons between the atoms, as in an electride, count as an atom's unless the density has a maximum there.", "The values leave out spin–orbit coupling."], "caution": "The crystal's structure or ground state is in some doubt; see the notes after the results.", "values": {"mean_charges_e": {"Hf": 1.39, "Si": -0.69}, "mean_basin_volumes_Å3": {"Hf": 13.5, "Si": 17.2}}, "structure": {"origin_choice": 2, "cell": {"a": 5.033, "b": 8.605, "c": 8.859}, "sites": [["Hf", "8a", 0.125, 0.125, 0.125], ["Si", "16f", 0.125, 0.4702, 0.125]], "relaxed_in": "r²SCAN", "starting_structure": "a calculated one from the Alexandria database"}, "ground_state": {"method": "r²SCAN", "program": "our DFT code", "energy_above_hull_meV_per_atom": 88, "magnetic_order": "none"}, "notes_on_the_results": {"notes": ["The remaining notes are on the crystal's structure and ground state.", "Another structure of this formula, a measured one (COD 1538646) in space group Cmcm, lies 78 meV per atom below the crystal."]}, "run_times": {"this_property": ["Our DFT code, r²SCAN single point with Bader charges (6 atoms, 10×10×10 k-mesh): 18 s on 4 vCPUs (AMD EPYC)."]}}